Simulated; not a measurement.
{"formula": "MnNi3Cu4", "space_group": "C2/m", "property": "plasma frequency and Fermi velocity", "method": {"name": "r²SCAN", "program": "The DFT code and BoltzTraP2 26.3.1", "known_error": "In our tests on 28 metals, its plasma frequencies missed the measured ones by 13% in the median and were mostly too high, most of all in the magnets Fe and FeSn, at 1.7 and 2.6 times the measured."}, "notes": ["The sums over the Fermi surface are at 300 K, without spin–orbit coupling, averaged over magnetic domains. The plasma frequency is Drude's, unscreened. All electrons are taken to have one mean free path λ, which isn't calculated. Correlations that make electrons heavier are left out.", "These are the figures of the magnetic order that is given, and can change much with that order.", "The remaining notes are on the crystal's structure and ground state.", "r²SCAN can give a metal moments that are too large, or that the real one lacks, and can choose the wrong order."], "caution": "Some of these results are doubtful; see the notes after them.", "values": {"plasma_frequency_eV": 3.94, "rms_fermi_velocity_1e5_m_per_s": 3.61, "resistivity_times_mean_free_path_1e-16_ohm_m2": 12.5, "lowest_plasma_frequency_eV": 3.35, "highest_plasma_frequency_eV": 4.52, "resistivity_times_mean_free_path_along_best_axis_1e-16_ohm_m2": 10.1, "resistivity_times_mean_free_path_along_worst_axis_1e-16_ohm_m2": 16.9}, "structure": {"cell": {"a": 16.914, "b": 2.549, "c": 4.316, "beta": 103.98}, "sites": [["Mn", "2a", 0, 0, 0], ["Ni", "2d", 0, 0.5, 0.5], ["Ni", "4i", 0.3747, 0, 0.0303], ["Cu", "4i", 0.1253, 0, 0.4755], ["Cu", "4i", 0.2491, 0, 0.2482]], "relaxed_in": "r²SCAN", "starting_structure": "a calculated one from the Alexandria database"}, "ground_state": {"method": "r²SCAN", "program": "dft", "energy_above_hull_meV_per_atom": 88, "magnetic_order": "antiferromagnetic"}, "notes_on_the_results": {"notes": ["The plasma frequency is 4.52 eV at 2° from c, 3.87 along b and 3.35 at 2° from the normal to the bc plane, with a root mean square of 3.94. On their own k-mesh, these sums have 0.52 states per eV and atom at the Fermi level.", "The resistivity times λ is 10.1 × 10⁻¹⁶ Ω m² at 4° from c, 12.3 along b and 16.9 at 4° from the normal to the bc plane, with a harmonic mean of 12.5.", "A check of the slopes at some points suggests that the interpolation makes the plasma frequency about 4% too low."]}, "run_times": {"this_property": ["r²SCAN single point with band energies, 86 runs (16 atoms, 540 k-points, spin-polarised): from 52 s to 3.6 min (both of those: bands at 274 k-points) on 16 vCPUs, summing to 2.0 h.", "BoltzTraP2, band interpolation and Boltzmann transport, 3 runs (16 atoms): from 5 s (24 bands, 203 irreducible k-points) to 18 s (26 bands, 1,624 irreducible k-points) on 4 vCPUs (AMD EPYC), summing to 30 s.", "BoltzTraP2, band interpolation and Boltzmann transport, 2 runs (16 atoms, 26 bands): 75 s (4,736 irreducible k-points) and 11 min (13,691 irreducible k-points) on 32 vCPUs (AMD EPYC).", "Together these used 39 vCPU-hours."]}}